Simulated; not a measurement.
{"material": "amorphous La₄₃Al₃₇Hf₂₀ oxide", "nominal_atomic_percent": {"Al": 14.23, "Hf": 7.69, "La": 16.54, "O": 61.54}, "how_its_cells_were_made": "The learned potential PET-MAD-S 1.6 cooled 6 melts of about 98 atoms (starting temperature 3600 to 4400 K) at 79 to 97 K/ps, with its pressure corrected to DFT's, to 45% of their starting temperature, and then to 300 K in a few ps. VASP, in r²SCAN+rVV10 without spin, then relaxed each glass's atoms and volume at 0 K. Springs kept the hot anions from pairing. So fast a quench leaves more disorder than a real glass has, and the composition may really crystallise or unmix.", "cell": "Number 3 of 6. One cell's values scatter about the glass's.", "atoms_in_the_cell": {"Al": 14, "Hf": 8, "La": 16, "O": 61}, "structure": {"method": "A learned potential's quench, last relaxed in r²SCAN+rVV10 by our DFT code.", "cubic_cell_side_angstrom": 11.234, "positions_angstrom": {"Al": [[1.62, 2.16, 7.03], [9.18, 10.27, 10.96], [4.76, 1.51, 9.4], [7.2, 6.19, 5.64], [3.96, 0.17, 6.89], [4.5, 6.96, 6.55], [2.55, 11.13, 2.69], [8.88, 4.61, 0.97], [3.89, 5.79, 0.83], [0.63, 9.71, 1.53], [3.13, 2.8, 0.42], [3.04, 2.66, 3.45], [9.02, 0.09, 7.77], [6.67, 0.51, 5.54]], "Hf": [[2.67, 8.66, 8.0], [3.68, 8.91, 0.43], [8.88, 10.61, 3.06], [0.84, 4.92, 2.01], [8.46, 5.8, 8.69], [8.23, 3.27, 6.62], [0.03, 2.51, 4.76], [8.93, 8.76, 6.46]], "La": [[9.4, 7.27, 3.46], [4.15, 3.91, 6.63], [0.34, 3.98, 9.89], [6.15, 4.04, 3.02], [10.9, 1.71, 1.48], [0.69, 6.2, 6.72], [5.88, 4.34, 10.32], [5.68, 9.13, 3.98], [2.52, 7.51, 3.54], [6.45, 9.38, 8.94], [10.98, 7.64, 10.47], [8.4, 2.19, 10.08], [6.82, 7.54, 0.78], [0.59, 10.2, 5.47], [1.43, 0.26, 9.85], [5.87, 0.48, 1.23]], "O": [[2.76, 5.59, 2.13], [1.45, 0.1, 1.29], [1.59, 9.74, 3.29], [10.62, 1.82, 10.45], [10.49, 5.82, 8.63], [5.55, 5.43, 1.32], [0.52, 5.75, 0.22], [2.43, 10.56, 7.34], [4.0, 2.42, 1.92], [2.88, 9.58, 9.86], [8.55, 8.67, 10.8], [5.08, 10.96, 5.61], [4.49, 8.03, 2.19], [8.19, 7.82, 8.08], [4.66, 8.3, 7.69], [9.11, 1.83, 7.69], [4.13, 7.14, 10.95], [7.42, 5.55, 4.05], [8.69, 6.26, 1.47], [6.13, 1.63, 10.53], [6.95, 6.32, 9.93], [1.43, 3.13, 0.67], [7.6, 9.01, 2.61], [10.35, 0.94, 3.64], [4.96, 0.13, 8.35], [5.62, 9.7, 11.14], [10.28, 7.52, 5.79], [1.31, 3.3, 3.33], [9.19, 4.53, 10.45], [1.84, 8.28, 6.06], [8.66, 0.18, 1.03], [10.96, 10.08, 11.01], [10.22, 10.12, 7.39], [3.63, 4.35, 11.02], [4.81, 3.08, 8.66], [7.12, 0.21, 3.82], [10.31, 9.31, 2.22], [3.27, 1.74, 6.65], [2.47, 1.07, 3.93], [8.5, 11.03, 9.45], [7.4, 7.92, 5.36], [3.45, 1.4, 10.6], [0.37, 6.29, 3.38], [1.25, 3.67, 6.19], [0.43, 1.19, 6.19], [1.73, 8.45, 0.98], [4.4, 7.52, 4.92], [8.41, 5.38, 6.65], [10.24, 3.93, 1.86], [4.19, 3.63, 4.31], [9.64, 3.4, 5.23], [5.76, 5.75, 6.53], [4.05, 10.58, 2.0], [6.74, 2.27, 5.82], [7.54, 3.42, 1.06], [3.09, 6.06, 7.1], [7.6, 3.9, 8.5], [1.46, 2.29, 8.73], [7.66, 10.75, 6.74], [9.47, 9.74, 4.71], [1.12, 7.68, 8.66]]}}, "density": {"method": "The volume that VASP's r²SCAN+rVV10 gave after the learned potential's quench.", "known_error": "It was 4% from the measured density (root mean square) in 45 oxide glasses and dense films.", "g_per_cm3": 5.86}, "thermal_conductivity": {"method": "Calculated by the harmonic theory of Allen and Feldman, in r²SCAN+rVV10 without spin, by our plane-wave PAW DFT code. That relaxed the cell's atoms again at its volume, to 0.003 eV/Å, and found its force constants by perturbation theory, at 500 eV and Γ. They were interpolated to 4×4×4 wavevectors, with the long-ranged forces of the Born charges. A mode's diffusivity sums its couplings to the others by the heat flux, and we gave that sum's delta function a Gaussian's standard deviation of 1.1 meV, which is four spacings of the lower half of the modes. The modes have Bose–Einstein statistics, and the structure is frozen at every temperature. Anharmonicity, the long free paths of sound waves, any electrons' heat and a film's interfaces are left out.", "known_error": "It usually reads low, and it failed its check on films. For about 55 bulk oxide glasses at room temperature, it gave a median 0.8 of the measured value, and 0.65 to 1.1 for eight in ten. About a quarter of those were measured as diffusivities, which we multiplied by our own heat capacities. For 19 oxide and nitride films the median was 0.8 too, but that range was 0.5 to 1.6, and it predicted the changes between one laboratory's films no better than assuming none. In–Zn and In–Ga–Zn oxides read 0.45 to 0.75, and no oxide of Hf or Zr could be checked. Other temperatures are nearly unchecked, and the cold values can be much lower still, as Si₃N₄'s was at 100 K.", "at_300_k_w_per_m_k": 0.732, "along_x_y_and_z_at_300_k_w_per_m_k": [0.698, 0.727, 0.77], "by_temperature_w_per_m_k": {"100 K": 0.378, "150 K": 0.513, "200 K": 0.612, "250 K": 0.682, "300 K": 0.732, "400 K": 0.795, "500 K": 0.83, "600 K": 0.852}}, "dielectric_response": {"method": "Perturbation theory in r²SCAN+rVV10 by our DFT code, on a shifted 2×2×2 mesh, with the ions' part from the harmonic modes at Γ. One soft mode can dominate that part in a cell.", "known_error": "These weren't themselves checked against measurements. In 356 oxide cells both constants were a median 2% above those of a method in VASP, whose static constant erred by about 25% against measured oxides. That one was 1.6 to 1.8 times too high for five of nine films with much La or Zr, and only 0.4 to 0.6 of the four highest measured constants, those of Nb₂O₅, SrTa₂O₆, LaLuO₃ and a bismuth borate.", "electronic_dielectric_constant": 3.68, "static_dielectric_constant": 20.4, "mean_born_charges_e": {"Al": 2.71, "Hf": 4.65, "La": 4.05, "O": -2.3}}, "run_times": ["r²SCAN+rVV10 relaxation, perturbation theory with a field and Allen–Feldman sums in our DFT code (99 atoms): 634 s on 16 vCPUs (AMD EPYC)."]}